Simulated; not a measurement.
{"material": "amorphous Al₆₅Si₃₅ oxynitride with 25% N", "nominal_atomic_percent": {"Al": 26.12, "N": 14.96, "O": 44.87, "Si": 14.06}, "how_its_cells_were_made": "The learned potential PET-MAD-S 1.6 cooled 6 melts of about 100 atoms (starting temperature 3500 to 4100 K) at 78 to 91 K/ps, with its pressure corrected to DFT's, to 45% of their starting temperature, and then to 300 K in a few ps. VASP, in r²SCAN+rVV10 without spin, then relaxed each glass's atoms and volume at 0 K. Springs kept the hot anions from pairing. So fast a quench leaves more disorder than a real glass has, and the composition may really crystallise or unmix.", "cell": "Number 2 of 6. One cell's values scatter about the glass's.", "atoms_in_the_cell": {"Al": 25, "N": 15, "O": 43, "Si": 14}, "structure": {"method": "A learned potential's quench, last relaxed in r²SCAN+rVV10 by our DFT code.", "cubic_cell_side_angstrom": 10.271, "positions_angstrom": {"Al": [[7.54, 2.83, 0.81], [9.01, 0.31, 7.83], [5.61, 6.59, 6.66], [2.5, 6.51, 7.31], [10.09, 0.87, 10.11], [0.26, 0.21, 5.08], [8.37, 2.16, 5.43], [2.41, 1.45, 6.26], [2.39, 9.74, 1.05], [1.37, 3.13, 4.22], [9.88, 6.12, 9.24], [9.72, 1.11, 2.15], [5.21, 1.66, 1.96], [7.12, 10.06, 0.79], [6.97, 5.57, 9.3], [0.49, 6.96, 5.57], [1.43, 9.14, 7.98], [7.86, 7.25, 4.49], [2.45, 3.53, 8.86], [5.8, 6.38, 3.27], [6.1, 3.35, 3.87], [0.18, 3.98, 1.36], [4.89, 1.47, 9.15], [2.32, 2.26, 0.85], [3.4, 4.33, 2.29]], "N": [[7.58, 6.4, 2.83], [7.73, 3.02, 7.03], [4.73, 4.87, 3.52], [9.12, 6.22, 5.29], [8.23, 6.85, 8.91], [10.16, 3.56, 5.32], [6.54, 8.54, 0.07], [9.92, 4.44, 8.2], [9.13, 0.9, 3.82], [6.48, 0.05, 2.52], [3.97, 7.53, 10.06], [1.17, 0.86, 1.17], [9.29, 2.6, 1.2], [6.76, 1.2, 5.03], [5.07, 7.75, 2.34]], "O": [[3.2, 2.03, 9.49], [2.81, 3.76, 4.98], [6.47, 3.01, 2.16], [2.89, 5.55, 1.2], [1.39, 5.44, 6.44], [4.76, 2.03, 3.73], [5.89, 7.76, 7.87], [3.97, 5.93, 6.2], [3.21, 8.13, 7.59], [2.98, 5.28, 8.72], [8.85, 0.06, 0.89], [0.47, 8.79, 4.54], [9.15, 1.81, 8.86], [0.05, 9.92, 8.81], [5.22, 2.86, 8.18], [10.03, 7.48, 2.35], [9.74, 4.86, 2.98], [7.78, 3.75, 4.42], [9.38, 0.89, 6.28], [4.08, 0.05, 1.67], [2.46, 9.48, 9.52], [9.57, 5.49, 0.7], [3.88, 2.82, 1.5], [1.65, 3.54, 2.52], [6.24, 1.44, 0.21], [1.54, 0.02, 6.65], [4.11, 1.27, 6.19], [7.62, 3.89, 9.6], [5.41, 3.79, 5.68], [2.09, 8.58, 2.27], [4.63, 9.73, 4.31], [7.8, 8.94, 4.55], [1.58, 6.66, 4.16], [5.94, 5.88, 0.39], [1.55, 1.45, 4.66], [7.69, 9.61, 8.18], [6.19, 5.19, 7.68], [1.75, 2.95, 7.29], [1.39, 3.56, 0.02], [6.21, 6.75, 5.04], [1.24, 6.79, 9.64], [4.81, 10.09, 8.72], [0.89, 7.65, 7.15]], "Si": [[4.09, 4.68, 5.1], [6.17, 3.61, 7.16], [5.44, 7.41, 0.69], [7.21, 8.21, 8.78], [9.11, 4.72, 4.54], [7.57, 0.13, 3.94], [0.57, 4.11, 6.81], [8.66, 3.32, 8.39], [5.07, 0.93, 4.95], [5.02, 9.37, 2.76], [2.74, 6.32, 10.1], [9.07, 6.2, 2.14], [1.06, 7.89, 3.26], [3.9, 8.8, 8.91]]}}, "density": {"method": "The volume that VASP's r²SCAN+rVV10 gave after the learned potential's quench.", "known_error": "It was 4% from the measured density (root mean square) in 45 oxide glasses and dense films.", "g_per_cm3": 3.01}, "thermal_conductivity": {"method": "Calculated by the harmonic theory of Allen and Feldman, in r²SCAN+rVV10 without spin, by our plane-wave PAW DFT code. That relaxed the cell's atoms again at its volume, to 0.003 eV/Å, and found its force constants by perturbation theory, at 500 eV and Γ. They were interpolated to 4×4×4 wavevectors, with the long-ranged forces of the Born charges. A mode's diffusivity sums its couplings to the others by the heat flux, and we gave that sum's delta function a Gaussian's standard deviation of 1.6 meV, which is four spacings of the lower half of the modes. The modes have Bose–Einstein statistics, and the structure is frozen at every temperature. Anharmonicity, the long free paths of sound waves, any electrons' heat and a film's interfaces are left out.", "known_error": "It usually reads low, and it failed its check on films. For about 55 bulk oxide glasses at room temperature, it gave a median 0.8 of the measured value, and 0.65 to 1.1 for eight in ten. About a quarter of those were measured as diffusivities, which we multiplied by our own heat capacities. For 19 oxide and nitride films the median was 0.8 too, but that range was 0.5 to 1.6, and it predicted the changes between one laboratory's films no better than assuming none. In–Zn and In–Ga–Zn oxides read 0.45 to 0.75, and no oxide of Hf or Zr could be checked. Other temperatures are nearly unchecked, and the cold values can be much lower still, as Si₃N₄'s was at 100 K.", "cautions": ["Some of these results are doubtful; see the notes after them."], "at_300_k_w_per_m_k": 1.32, "along_x_y_and_z_at_300_k_w_per_m_k": [1.35, 1.31, 1.3], "by_temperature_w_per_m_k": {"100 K": 0.521, "150 K": 0.814, "200 K": 1.04, "250 K": 1.2, "300 K": 1.32, "400 K": 1.48, "500 K": 1.57, "600 K": 1.63}, "notes_on_the_results": {"cautions": ["In this cell, some interpolated modes away from Γ are imaginary, and are left out.", "In this cell, halving or doubling the Gaussian changes the value at 100 K by 14%."]}}, "dielectric_response": {"method": "Perturbation theory in r²SCAN+rVV10 by our DFT code, on a shifted 2×2×2 mesh, with the ions' part from the harmonic modes at Γ. One soft mode can dominate that part in a cell.", "known_error": "These weren't themselves checked against measurements. In 356 oxide cells both constants were a median 2% above those of a method in VASP, whose static constant erred by about 25% against measured oxides. That one was 1.6 to 1.8 times too high for five of nine films with much La or Zr, and only 0.4 to 0.6 of the four highest measured constants, those of Nb₂O₅, SrTa₂O₆, LaLuO₃ and a bismuth borate.", "electronic_dielectric_constant": 3.03, "static_dielectric_constant": 17.8, "mean_born_charges_e": {"Al": 2.79, "N": -2.17, "O": -1.88, "Si": 3.13}}, "run_times": ["r²SCAN+rVV10 relaxation, perturbation theory with a field and Allen–Feldman sums in our DFT code (97 atoms): 251 s on 16 vCPUs (AMD EPYC)."]}